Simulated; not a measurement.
{"formula": "C5H4ClNO3S", "space_group": "P2_1/c", "property": "effective masses", "method": {"name": "r²SCAN+rVV10 without spin–orbit coupling or phonons, as the bare bands' conductivity masses, averaged over each edge's carriers at 300 K", "program": "The DFT code and BoltzTraP2 26.3.1"}, "notes": ["A carrier's mass is the harmonic mean over directions.", "The distance to the next band is the least at one k-point, among the states within 0.1 eV of the edge.", "A density-of-states mass gives the effective density of states at 300 K, and can lie under the conductivity mass where a band isn't parabolic.", "Values are capped at 50 mₑ. A heavier mass is only rough, and the interpolation's noise can make it far too light.", "Coordinates of k are in the reciprocal axes of the conventional cell.", "The remaining notes are on the crystal's structure and ground state.", "In a crystal of molecules, the gap in r²SCAN+rVV10 was typically 35 to 45% narrower than by G₀W₀ in our tests."], "caution": "Some of these results are doubtful; see the notes after them.", "values": {"electron_mass_mₑ": 2.6, "electron_masses_by_direction_mₑ": {"along b": 2.2, "at 9° from the normal to the ab plane": 2.4, "at 9° from a": 3.2}, "electron_density_of_states_mass_mₑ": 2.4, "effective_density_of_conduction_states_at_300_K_per_cm3": 9.1e+19, "conduction_bottom_at": "zone-boundary point k = (0.5, 0, 0)", "distance_to_the_next_conduction_band_eV": 0.0, "hole_mass_mₑ": 25, "hole_masses_by_direction_mₑ": {"at 2° from a": 10, "along b": "over 50", "at 2° from the normal to the ab plane": "over 50"}, "hole_density_of_states_mass_mₑ": 19, "effective_density_of_valence_states_at_300_K_per_cm3": 2e+21, "valence_top_at": "near k = (0, 0.28, 0)", "distance_to_the_next_valence_band_eV": 0.0}, "structure": {"cell": {"a": 7.1, "b": 6.6, "c": 14.607, "beta": 111.37}, "sites": [["C", "4e", 0.0176, 0.2307, 0.4031], ["C", "4e", 0.0861, 0.7107, 0.1978], ["C", "4e", 0.0913, 0.7239, 0.0361], ["C", "4e", 0.297, 0.6919, 0.2361], ["C", "4e", 0.3952, 0.681, 0.1703], ["H", "4e", 0.0221, 0.7394, 0.9572], ["H", "4e", 0.1795, 0.247, 0.9332], ["H", "4e", 0.3658, 0.6843, 0.0244], ["H", "4e", 0.4434, 0.1614, 0.3067], ["O", "4e", 0.3473, 0.1662, 0.1294], ["O", "4e", 0.3731, 0.0168, 0.8942], ["O", "4e", 0.3945, 0.6491, 0.91], ["N", "4e", 0.2915, 0.6946, 0.0736], ["S", "4e", 0.4441, 0.6694, 0.3653], ["Cl", "4e", 0.0519, 0.2062, 0.2279]], "relaxed_in": "r²SCAN+rVV10", "starting_structure": "a measured one from the Crystallography Open Database"}, "ground_state": {"method": "r²SCAN+rVV10", "program": "dft", "energy_above_hull_meV_per_atom": 272, "magnetic_order": "none"}, "notes_on_the_results": {"notes": ["Holes, whose edge lies at a point near k = (0, 0.28, 0): 10.2 mₑ at 2° from a, 89 along b and 110 at 2° from the normal to the ab plane, with a harmonic mean of 25.4. Their density-of-states mass, with all bands and valleys, is 18.6 mₑ. At the edge's own wavevector, the next band lies 0.03 eV lower. Among the states within 0.1 eV of the edge, that vertical distance falls to zero.", "HSE06 puts the valence top at Γ, so the holes' masses may differ from these."], "on_the_method": {"known_error": "We have no test on crystals of molecules or on bands as narrow as its holes', whose masses depend strongly on the functional, and whose real carriers often hop as small polarons."}}, "run_times": {"this_property": ["r²SCAN+rVV10 single point with band energies, 6 runs (60 atoms, 18 k-points): from 8 s (bands at 5 k-points) to 2.3 min (bands at 320 k-points) on 16 vCPUs, summing to 7.1 min.", "BoltzTraP2, band interpolation and Boltzmann transport (60 atoms, 10 bands, 384 irreducible k-points): 12 s on 4 vCPUs (Intel Xeon).", "Together these used 1.9 vCPU-hours."]}}